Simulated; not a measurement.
{"formula": "Mg4RhPtSi2", "space_group": "P-6m2", "property": "orbital make-up of the electronic states", "method": {"name": "r²SCAN, with Löwdin's projections of the states", "program": "our DFT code", "known_error": "In our tests on 61 crystals, our DFT code and VASP agreed within 0.05 eV on a centre and 1 point on a share nine times in ten, but another choice of orbitals often changes a share by 10 to 60% of itself, and typically moves a centre by 0.1 eV, or by 0.3 for an early metal's d and 0.7 for a metal's p."}, "notes": ["Our DFT code projects the states on free atoms' orbitals, made orthogonal by Löwdin's method, and our own script averages over energy, so counts and shares are approximate.", "A shell's centre is the mean energy of the middle 80% of its filled states, over all its element's atoms, and its marks are the means around their 10% and 90% points. Its count includes its share of the bonds, so a formally empty shell has one too.", "Energies are from the Fermi level, and states are counted down to −12 eV, or −17 for Si 3p. A shell may have gaps between its marks, so its centre is a mean and needn't be a level. Weight in a distant band can pull a mark far out, and the centre too.", "Densities of states are of both spins, and are converged to about 5%, except beside narrow peaks and in dips. Those at the Fermi level are averaged over about 0.1 eV, so beside a steep edge they take in its tail.", "The rest of the states lies in shells that aren't named, such as most elements' outer s, or in no orbital, as between the atoms. Most metals' empty p shells aren't projected on, so their neighbours' counts and shares take in part of that weight.", "These states are calculated without spin–orbit coupling, which would split Pt 5d."], "structure": {"cell": {"a": 4.221, "c": 8.682}, "sites": [["Mg", "2g", 0, 0, 0.3323], ["Mg", "2h", "1/3", "2/3", 0.161], ["Rh", "1a", 0, 0, 0], ["Pt", "1d", "1/3", "2/3", 0.5], ["Si", "1e", "2/3", "1/3", 0], ["Si", "1f", "2/3", "1/3", 0.5]], "relaxed_in": "r²SCAN", "starting_structure": "a calculated one from the Open Quantum Materials Database"}, "values": {"filled_shells": {"Rh 4d": {"electrons_per_atom": 8.7, "centre_eV": -3.12, "lower_mark_eV": -4.9, "upper_mark_eV": -1.6}, "Pt 5d": {"electrons_per_atom": 9.2, "centre_eV": -4.73, "lower_mark_eV": -6.2, "upper_mark_eV": -2.8}, "Si 3p": {"electrons_per_atom": 3.6, "centre_eV": -3.74, "lower_mark_eV": -6.4, "upper_mark_eV": -1.0}}, "states_at_the_fermi_level_per_eV_per_atom": 0.16, "mean_states_per_eV_per_atom_in_ranges_from_the_fermi_level": {"−1.5 to 0 eV": 0.32, "−0.3 to 0 eV": 0.16, "0 to 0.3 eV": 0.17, "0 to 1.5 eV": 0.24}, "shares_at_the_fermi_level_percent": {"Si 3p": 43, "Rh 4d": 16, "Pt 5d": 9, "the rest": 31}, "states_at_the_fermi_level_per_eV_per_atom_of_its_element": {"Rh 4d": 0.21, "Pt 5d": 0.12, "Si 3p": 0.28}}, "ground_state": {"method": "r²SCAN", "program": "our DFT code", "energy_above_hull_meV_per_atom": 0, "magnetic_order": "none"}, "notes_on_the_results": {"notes": ["Within 1.5 eV of the Fermi level the density of states, per eV and atom and averaged over about 0.1 eV, is highest (0.55) at −1.25 eV. Within 1.5 eV of the Fermi level it is lowest (0.15) at −0.40 eV."]}, "run_times": {"this_property": ["Our DFT code, r²SCAN single point with density of states (8 atoms, 400 k-points, 2,592-point k-mesh for the density of states): 48 s on 4 vCPUs (AMD EPYC)."]}}